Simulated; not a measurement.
{"formula": "BiPS4", "space_group": "Ibca", "property": "point defect", "of": {"defect": "Zr on Bi's site", "site": ["Bi", "8e", 0, 0.25, 0.1059]}, "method": {"name": "DD-RSH-CAM supercell at one k-point, with the atoms held where r²SCAN+rVV10 left them after a search in PBEsol, and corrected for its size", "program": "VASP 6.6.1, with our DFT code for the band gap and the permittivities, and pydefect 0.10.1 for the correction", "known_error": "Seventeen donors' levels were 0.19 eV from measured ones on average, but the six deeper than 0.1 eV were 0.4 off and the worst 1.7."}, "notes": ["Only the nearest neighbours are listed, so longer bonds may be left out.", "The remaining notes are on the crystal's structure and ground state.", "Without spin–orbit coupling, the gap in r²SCAN+rVV10 of a compound of Pb, Bi or Po can be far wider than the real one, as it is in PbTe and Bi₂Te₃.", "With spin–orbit coupling a gap in r²SCAN+rVV10 is usually too narrow, so it needn't be nearer the real one than the gap without."], "caution": "Some of these results are doubtful; see the notes after them.", "structure": {"cell": {"a": 11.058, "b": 10.6, "c": 19.535}, "sites": [["Bi", "8e", 0, 0.25, 0.1059], ["Bi", "8e", 0, 0.25, 0.3624], ["P", "8c", 0.0366, 0, 0.25], ["P", "8d", 0.25, 0.2814, 0], ["S", "16f", 0.0707, 0.0046, 0.6646], ["S", "16f", 0.0958, 0.1108, 0.4964], ["S", "16f", 0.1409, 0.1584, 0.2578], ["S", "16f", 0.2404, 0.1738, 0.0864]], "relaxed_in": "r²SCAN+rVV10", "starting_structure": "a measured one from the Crystallography Open Database"}, "values": {"host_band_gap_eV": 2.52, "stable_charges": [1, 0], "further_charges_may_be_stable": true, "transition_levels": [{"charges": "+1/0", "above_valence_band_eV": 2.3, "below_conduction_band_eV": 0.22}]}, "ground_state": {"method": "r²SCAN+rVV10", "program": "our DFT code", "energy_above_hull_meV_per_atom": 0, "magnetic_order": "none"}, "notes_on_the_results": {"notes": ["Charges from +1 to −1 were calculated, in a supercell of 48 atoms whose images lie 10.6 Å apart. There, at one mean-value k-point, away from Γ, VASP relaxed 13 defect structures with PBEsol, and then, with r²SCAN+rVV10, the best at each charge that the defect held. A relaxation stops, often at its first step in the second functional, once it is predicted to gain under 4 meV more in the first or 8 meV in the second, and that gain is counted. One that runs out of steps may have up to 50 meV left. The size correction (after Kumagai and Oba) uses a static permittivity taken as 25 to 96 by axis. In our DFT code's perturbation theory with r²SCAN a polar vibration is too near zero in frequency to fix the permittivity, and that vibration is taken as real and very soft. Of two sites it is on the one that is lowest at a charge of +1, by 0.25 eV in PBEsol. Its other charges were started only there, and on another site its levels may differ.", "VASP then ran DD-RSH-CAM on three of the defect's structures and on the perfect cell, with the atoms held. Those are the states that were stable in r²SCAN or might become so, with any other spin that lay lowest in PBEsol but that neither of the two could hold, and the hybrid hasn't tested any other charge. The valence-band top is the perfect cell's highest level, moved by r²SCAN's step from its k-point to the true top, and the gap of 2.5 eV is DD-RSH-CAM's by our DFT code. These values leave out spin–orbit coupling, which narrows the ground state's gap by 0.38 eV. DD-RSH-CAM's share of exact exchange falls from 100% at short range to 13% at long range, which is the inverse of the crystal's electronic permittivity, and is half way between at 0.4 Å.", "As the Fermi level rises through the gap, the defect's charge goes from +1 to 0. (+1/0) lies 2.30 eV above the valence-band top and 0.22 eV below the conduction-band bottom. No negative state was found to be stable in the gap (but no starting structure put a second electron into the first one's distortion).", "Counting from the valence-band top, the study from r²SCAN+rVV10's energies, in HSE06's gap of 2.3 eV, has (+1/0) at 2.01 eV. That puts (+1/0) 0.28 eV below HSE06's conduction-band bottom. That study's energy at a charge of 0 isn't plain r²SCAN's, whose self-interaction tends to spread a carrier. The trapped electron's energy is taken from its orbital, as calculated in the same structure without that carrier. Not all of that study's levels are settled.", "At a charge of +1, it has 8 S at 2.60 to 2.95 Å, where Bi had 6 S at 2.80 to 2.95 Å, and lies 0.3 Å off the site. At a charge of 0, with one unpaired electron and 59% of the atoms' spin on one Bi, it has 8 S at 2.58 to 2.98 Å, where Bi had 6 S at 2.80 to 2.95 Å, and lies 0.4 Å off the site.", "Where Zr has a partly filled d or f shell, its levels are less sure, since its structures and spins come from semilocal functionals, and a hybrid too can misplace such a shell. At a charge of −1 the extra electrons spread widely from each of the search's usual starting structures that settled in PBEsol, whose conduction band lies too low. So four distorted starting structures were relaxed again at a k-point where that band lies 0.29 eV higher. The lowest structure that kept those electrons localised gave no such state back at the usual k-point, with its atoms held. A DX centre isn't ruled out.", "The remaining notes are on the crystal's structure and ground state.", "An estimate puts this formula's other structure higher. It rests on a stored DFT result in our DFT code's r²SCAN+D4, shifted by a fit to the scale of our DFT code's r²SCAN+rVV10. Only the shift depends on a structure that a learned potential relaxed.", "The ground state's band edges weren't searched for again with spin–orbit coupling, so its gap with that may be too wide."]}, "run_times": {"this_property": ["Our DFT code, r²SCAN DFPT permittivity and Born charges with their ground state (48 atoms, 16 k-points, further k-points of its own for the field's response): 2.0 min on 16 vCPUs (AMD EPYC).", "Our DFT code, RPA@r²SCAN dielectric matrix at one q-point with its ground state (48 atoms, 1 k-point, 4,776 empty bands, 100 eV screening cutoff): 20 min on 16 vCPUs (AMD EPYC).", "Our DFT code, DD-RSH-CAM single point (48 atoms, 9 k-points): 4.6 min on 32 vCPUs (AMD EPYC).", "Our DFT code, DD-RSH-CAM's screened stand-in single point with band energies (48 atoms, 9 k-points, bands at 2 k-points): 6.3 min on 32 vCPUs (AMD EPYC).", "Our DFT code, r²SCAN single point (48 atoms, 12 k-points): 49 s on 4 vCPUs (AMD EPYC).", "Our DFT code, r²SCAN single point (48 atoms, 32 k-points): 18 s on 16 vCPUs (AMD EPYC).", "Our DFT code, r²SCAN single point with band energies, 4 runs (48 atoms): from 14 s (12 k-points, bands at 4 k-points) to 41 s (12 k-points, bands at 37 k-points) on 16 vCPUs (AMD EPYC), summing to 89 s.", "Our DFT code, HSE06 single point with band energies (48 atoms, 9 k-points, bands at 2 k-points): 4.8 min on 32 vCPUs (AMD EPYC).", "Our DFT code, r²SCAN DFPT Γ-point phonons, permittivity and Born charges with their ground state (48 atoms, 16 k-points, further k-points of its own for the field's response): 6.0 min on 16 vCPUs (AMD EPYC).", "Our DFT code, r²SCAN DFPT Γ-point phonons with their ground state (48 atoms, 72 k-points): 21 min on 16 vCPUs (AMD EPYC).", "pydefect, finite-size charge corrections, 20 runs: 2 to 3 s each on 4 vCPUs (AMD EPYC), summing to 44 s.", "Its runs, timed or not, include those on the perfect crystal, and the semilocal search for the defect's structures."]}}